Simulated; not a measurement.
{"stack_from_the_bottom_up": "Rh(111) | about 3 Cl atoms per nm² | Rh(111)", "subject": "The electrical resistance and the adhesion of a join that holds foreign atoms, such as an etch, a precursor or the air leaves, as at the floor of a via in a chip's wiring.", "series": ["Conductors on both sides of about 3 Cl atoms per nm² (what changes is the conductor)", "Cl between two crystals of Rh(111) (what changes is its amount)", "About 3 foreign atoms per nm² between two crystals of Rh(111) (what changes is their element)"], "method": {"structure": "Plane-wave PAW r²SCAN in our DFT code, at 0 K, with a smooth cutoff centred on 450 eV and no spin–orbit coupling. The slab has 90 atoms and 56 Å², with vacuum beyond it and a dipole correction. Its crystals share one plane lattice, at which each bulk was relaxed along the normal. Each lead's outer planes keep that bulk's spacing, and the upper ones move as one block. The rest was relaxed with 16 k-points in the plane and 0.2 eV of Gaussian smearing, without spin.", "search": "The learned potentials PET-MAD-XS and PET-MAD proposed forms, in 1,485 relaxations and short anneals. Those varied each crystal's translation and twin, the foreign atoms' places, and the number of each lead's atoms at its face (by whole formula units), which come from or go to its bulk. 4 of 4 independent searches ended within 0.01 J/m² of PET-MAD's lowest. r²SCAN relaxed 14 forms, and the lowest that kept both leads' crystals whole is given, whose start PET-MAD had put 0.01 J/m² over its own. The faces, their orientation and the repeat were chosen, and the foreign atoms were kept at the join and from forming a gas's molecules, so their loss wasn't tried.", "resistance": "Landauer transmission at zero bias between two semi-infinite perfect crystals, from plane-wave PAW DFT in our DFT code, in r²SCAN, PBEsol and LAK (the meta-GGA of Lebeda, Aschebrock and Kümmel), all on one structure. The junction's potential comes from a slab of 180 atoms, with about 15 Å or more of each crystal, k-points that span 38 Å or more, a Gaussian smearing of 0.1 eV and no search for lower electronic states. Each crystal's potential comes from a bulk run of its own. The plane waves fade out smoothly around 450 eV in r²SCAN, 390 eV in PBEsol and 570 eV in LAK. The conductance per area, G, is averaged over the electrons' energies at 300 K, with the atoms at rest, and is summed over 100 inequivalent k-points in r²SCAN, on a fixed mesh of 14×14. With G₁ and G₂ the perfect crystals' ballistic conductances, the specific resistance is 1/G − (1/G₁ + 1/G₂)/2, a formula that takes the arriving electrons' directions to be randomised. 1 fΩ m² is 10⁻¹⁵ Ω m².", "adhesion": "The work of separation is the least that was found for a cut at the join, with the foreign atoms free to take any place on either face, so a fast crack may need more. The leads' atoms only relax after each such move, though that can rebuild a face. None comes from or goes to the bulk on parting, so the faces keep any vacancies of the join. The potentials relaxed 696 partings, and r²SCAN their best 6. Those came from two independent searches, whose works agreed within 0.01 J/m². They tried other places for the foreign atoms only in cuts that ran among them or within about a plane of the nearest, though then from any depth, and only relaxed the other cuts. Each half keeps the stack's plane lattice, and was shaken and relaxed by r²SCAN, with no other search for reconstructions. The energies are single points with 28 k-points and 0.15 eV of smearing, extrapolated to none, each with a search for lower electronic states, which tries other magnetic orders in r²SCAN only. PBEsol and RPBE use r²SCAN's structures, scaled evenly to their own mean volume of the two leads."}, "checks_and_errors": {"resistance": "This method missed its lab check. On sharp joins of 27 pairs of elemental metals, the main method differed from the resistances measured in cold, mostly sputtered multilayers by a factor of 1.8 on average, with 16 too high, and several off by over threefold. A magnet counted by a quarter of the sum of its two spins' resistances. Without the 4 pairs that mix most in those samples the mean factor was 1.6. Where two pairs' measurements differ by over 75%, it ordered them rightly 83% of the time. Through a layer of h-BN it was many orders of magnitude under the one measurement, whose transferred sheet may not have been in clean contact. We found no usable measurement for a conducting liner, a residue or a compound's join. As a second code, SIESTA with TBtrans repeated 88 of our smaller junctions in PBEsol, on the same structures and by the same formula. Of those, 53 had a liner or residue, and 81 were drawn at random. It gave no result on 2 more. It hadn't finished 2 more. Our DFT code's whole resistance differed from SIESTA's by a median 1.9%, and by at most 17%.", "adhesion": "Works of adhesion missed our lab check, on 12 similar pairs, nearly all with Cu. Clean cells at 0 K differed from the measurements, most of which were made hot, by 99% of their size on average (10 too high).", "our_tests_of_these_stacks": "In 12 stacks, longer leads with refined k-points moved the resistance by under 4%, but by 9% through graphene. In eight, denser k-points moved the work by under 1%. The structure is far less sure. Nearly tied forms have differed twofold in resistance. In ten such joins a repeat of 1.6 to 2 times the area, with nearly the same amount, changed the resistance by a median 11% and by up to 33%. It changed the work by a median 11% and by up to 43%, except that the weakest join's doubled. Those changes include any misses of the searches. In 12 drawn at random, a search of twice the effort from another seed ended over 0.01 J/m² lower twice and higher twice, by up to 0.09 J/m² (about 4% of a typical work). ", "limits": "A join with foreign atoms is in the lowest form that was found with the conductors' faces free to rearrange, and not as a process would leave it. Leads of one conductor are aligned or twinned, so their clean join has no ordinary grain boundary and little or no resistance, whereas two conductors' has its own. The repeat is too small for wide islands. Semilocal functionals can make an oxide or a halide conduct too well."}, "layers_in_r²SCAN": {"lower Rh": {"crystal": "fcc", "surface_cells": 9, "principal_strains_in_the_plane_percent": [0.0, 0.0], "strain_along_the_normal_percent": 0.0}, "Cl": {"atoms": {"Cl": 2}, "atoms_per_nm2": 3.6, "range_of_their_heights_A": 0.61}, "upper Rh": {"crystal": "fcc", "surface_cells": 9, "principal_strains_in_the_plane_percent": [0.0, 0.0], "strain_along_the_normal_percent": 0.0, "least_angle_between_its_closest_rows_and_those_of_the_crystal_below_deg": 0, "orientation": "the lower lead's"}, "the_conductor's_atoms_at_the_join_beyond_two_perfect_faces": -2}, "resistance": {"by_method": {"r²SCAN": {"specific_resistance_fOhm_m2": 0.247, "conductance_per_fOhm_m2": 1.414, "perfect_crystal's_ballistic_conductance_per_fOhm_m2": 2.17, "percent_of_channels_reflected": 34.9, "change_in_the_resistance_on_every_other_k_point_percent": 2.1}, "PBEsol": {"specific_resistance_fOhm_m2": 0.247, "conductance_per_fOhm_m2": 1.411, "perfect_crystal's_ballistic_conductance_per_fOhm_m2": 2.17, "percent_of_channels_reflected": 34.9, "change_in_the_resistance_on_every_other_k_point_percent": 1.9}, "LAK": {"specific_resistance_fOhm_m2": 0.245, "conductance_per_fOhm_m2": 1.437, "perfect_crystal's_ballistic_conductance_per_fOhm_m2": 2.22, "percent_of_channels_reflected": 35.2, "change_in_the_resistance_on_every_other_k_point_percent": 1.8}}, "range_across_methods_as_percent_of_their_mean": 1.0, "what_it_adds_to_a_via_of_10_by_10_nm_in_r²SCAN_ohm": 2.47}, "adhesion": {"the weakest cut": {"work_of_separation_J_m2": {"r²SCAN": 2.51, "PBEsol": 2.99, "RPBE": 1.78}, "Cl_atoms_on_each_half": {"lower": 2, "upper": 0}, "outer_layers_of_each_relaxed_half_ending_at_its_face": {"lower": "9 Rh / 7 Rh / 1 Cl / 1 Cl", "upper": "9 Rh / 9 Rh"}, "work_functions_of_the_parted_faces_in_r²SCAN_eV": {"lower half": 5.16, "upper half": 5.14}}}, "other_low_forms": [{"r²SCAN_energy_over_the_given_form_J_m2": 0.013, "r²SCAN_specific_resistance_fOhm_m2": 0.237}, {"upper_lead's_orientation": "turned by 180° about the normal from the given form's", "r²SCAN_energy_over_the_given_form_J_m2": 0.06, "r²SCAN_specific_resistance_fOhm_m2": 0.283}], "with_copper_for_comparison": {"Cu(111) | about 3 Cl atoms per nm² | Cu(111)": {"specific_resistance_fOhm_m2": {"r²SCAN": 0.393, "PBEsol": 0.374, "LAK": 0.411}, "work_of_separation_J_m2": {"r²SCAN": 1.85, "PBEsol": 2.05, "RPBE": 1.1}}}, "bonds_and_charges_in_r²SCAN": {"Cl": {"its_atoms": {"Cl": {"atoms": 2, "mean_bader_charge_e": -0.39, "mean_hirshfeld_moment_muB": 0.0}}, "their_neighbours": {"Cl-Cl": {"shortest_A": 2.86}, "Cl-Rh": {"shortest_A": 2.31, "within_2.93_A": {"for_each_atom": 7.0, "mean_A": 2.57}}}, "the_leads'_atoms_within_its_range_of_heights": {"Rh": {"atoms": 7, "mean_bader_charge_e": 0.05, "mean_hirshfeld_moment_muB": 0.01}}, "the_leads'_atoms_that_it_touches_beyond_that_range": {"Rh": {"atoms": 8, "mean_bader_charge_e": 0.03, "mean_hirshfeld_moment_muB": -0.02}}}, "the leads' deeper relaxed planes": {"lower Rh": {"Rh": {"atoms": 14, "mean_bader_charge_e": 0.01, "mean_hirshfeld_moment_muB": -0.07}}, "upper Rh": {"Rh": {"atoms": 18, "mean_bader_charge_e": 0.01, "mean_hirshfeld_moment_muB": -0.05}}}, "net_bader_charge_e_per_nm2": {"Cl": -1.4}}, "notes": ["From the bottom up, the repeat's layers of atoms around the Cl are 9 Rh / 9 Rh / 7 Rh + 2 Cl (over 0.6 Å) / 9 Rh / 9 Rh, with 2.2, 2.3, 2.3 and 2.2 Å between their mean heights. The plane there that the fewest bonds between the leads' atoms cross has 76% as many as in the lower crystal, counting a bond as fading from 2.77 to 3.09 Å.", "r²SCAN found moments of up to 0.4 μB in the stack, 0.6 μB in the lower half and 0.4 μB in the upper half, counting the slab's far faces. The other methods' single points lost them, so those moments may be an artefact of r²SCAN."], "structure": {"about": "The relaxed slab. Its first 18 atoms and its next 18 are perfect crystal, which the lower and the upper lead continue.", "cell_A": [[8.0623, 0.0, 0.0], [-4.0312, 6.9822, 0.0], [0.0, 0.0, 33.0]], "atoms_A": [["Rh", 2.687, 3.103, 8.694], ["Rh", 1.344, 5.431, 8.694], ["Rh", 4.031, 0.776, 8.694], ["Rh", 5.375, 3.103, 8.694], ["Rh", 4.031, 5.431, 8.694], ["Rh", 6.719, 0.776, 8.694], ["Rh", 0.0, 3.103, 8.694], ["Rh", -1.344, 5.431, 8.694], ["Rh", 1.344, 0.776, 8.694], ["Rh", 1.344, 3.879, 6.5], ["Rh", 0.0, 6.206, 6.5], ["Rh", 2.687, 1.552, 6.5], ["Rh", 4.031, 3.879, 6.5], ["Rh", 2.687, 6.206, 6.5], ["Rh", 5.375, 1.552, 6.5], ["Rh", -1.344, 3.879, 6.5], ["Rh", -2.687, 6.206, 6.5], ["Rh", 0.0, 1.552, 6.5], ["Rh", 5.385, -0.005, 24.129], ["Rh", 4.041, 2.322, 24.129], ["Rh", 2.698, 4.65, 24.129], ["Rh", 0.01, -0.005, 24.129], ["Rh", -1.334, 2.322, 24.129], ["Rh", -2.677, 4.65, 24.129], ["Rh", 2.698, -0.005, 24.129], ["Rh", 1.354, 2.322, 24.129], ["Rh", 0.01, 4.65, 24.129], ["Rh", 2.698, 6.201, 26.324], ["Rh", 5.385, 1.547, 26.324], ["Rh", 4.041, 3.874, 26.324], ["Rh", -2.677, 6.201, 26.324], ["Rh", 0.01, 1.547, 26.324], ["Rh", -1.334, 3.874, 26.324], ["Rh", 0.01, 6.201, 26.324], ["Rh", 2.698, 1.547, 26.324], ["Rh", 1.354, 3.874, 26.324], ["Rh", 6.719, 0.804, 15.321], ["Rh", 4.149, 5.424, 15.307], ["Rh", 1.354, 0.741, 15.306], ["Rh", -0.107, 3.103, 15.319], ["Rh", -1.325, 5.43, 15.305], ["Rh", 4.038, 0.772, 15.312], ["Rh", 5.367, 3.098, 15.319], ["Rh", 5.368, 1.547, 13.108], ["Rh", 4.07, 3.902, 13.051], ["Rh", 2.701, 6.206, 13.032], ["Rh", -0.01, 1.545, 13.067], ["Rh", -1.353, 3.895, 13.091], ["Rh", -2.678, 6.203, 13.073], ["Rh", 2.708, 1.53, 13.037], ["Rh", 1.316, 3.896, 13.005], ["Rh", -0.009, 6.205, 13.069], ["Rh", 4.038, 2.33, 10.865], ["Rh", 2.693, 4.654, 10.861], ["Rh", 5.377, 0.001, 10.873], ["Rh", -1.344, 2.327, 10.873], ["Rh", -2.676, 4.66, 10.854], ["Rh", 0.005, 0.004, 10.86], ["Rh", 1.34, 2.322, 10.841], ["Rh", 0.004, 4.653, 10.866], ["Rh", 2.69, 0.008, 10.861], ["Rh", 0.023, 0.002, 17.56], ["Rh", -1.343, 2.328, 17.556], ["Rh", -2.666, 4.632, 17.534], ["Rh", 2.706, -0.001, 17.517], ["Rh", 1.339, 2.323, 17.598], ["Rh", -0.028, 4.628, 17.576], ["Rh", 5.366, 0.017, 17.593], ["Rh", 4.05, 2.324, 17.554], ["Rh", 2.728, 4.632, 17.625], ["Rh", 2.696, 1.544, 19.742], ["Rh", 1.349, 3.875, 19.757], ["Rh", 0.003, 6.199, 19.752], ["Rh", 5.381, 1.539, 19.754], ["Rh", 4.04, 3.874, 19.752], ["Rh", 2.702, 6.206, 19.777], ["Rh", 0.004, 1.541, 19.755], ["Rh", -1.345, 3.868, 19.763], ["Rh", -2.676, 6.2, 19.742], ["Rh", 4.036, 0.772, 21.96], ["Rh", 2.7, 3.097, 21.957], ["Rh", 1.352, 5.424, 21.961], ["Rh", 6.726, 0.774, 21.943], ["Rh", 5.392, 3.102, 21.956], ["Rh", 4.045, 5.424, 21.963], ["Rh", 1.355, 0.771, 21.958], ["Rh", 0.014, 3.1, 21.963], ["Rh", -1.333, 5.428, 21.957], ["Cl", 1.856, 5.651, 15.617], ["Cl", 2.185, 2.877, 15.01]]}, "run_times": ["r²SCAN relaxation of a bulk crystal, in our DFT code (1 atoms): 4 s on 8 vCPUs (AMD EPYC).", "r²SCAN relaxation of the bulk crystals on their common plane lattice, in our DFT code (1 atoms): 7 s on 8 vCPUs (AMD EPYC).", "search for the stack's forms with the learned potentials PET-MAD-XS and PET-MAD, 4 runs (90 atoms): 1,189 to 2,288 s each on 16 vCPUs (AMD EPYC, Intel Xeon).", "r²SCAN relaxation of the stack, in our DFT code, 14 runs (88 to 91 atoms): 14 to 23 s each on one H200.", "r²SCAN single point of a strained bulk crystal, in our DFT code (1 atoms): 16 s on 8 vCPUs (AMD EPYC).", "r²SCAN single point, in our DFT code, 6 runs (45 to 90 atoms): 36 to 85 s each on one H200.", "search for the weakest cut with the learned potentials PET-MAD-XS and PET-MAD, 2 runs (90 atoms): 125 to 155 s each on 16 vCPUs (AMD EPYC, Intel Xeon).", "r²SCAN relaxation of one of the parted halves, in our DFT code, 4 runs (36 to 37 atoms): 52 to 89 s each on 16 vCPUs (AMD EPYC).", "r²SCAN relaxation of one of the parted halves, in our DFT code, 9 runs (45 to 54 atoms): 8 to 15 s each on one H200.", "PBEsol relaxation of a bulk crystal, in our DFT code (1 atoms): 9 s on 8 vCPUs (AMD EPYC).", "PBEsol single point, in our DFT code, 3 runs (45 to 90 atoms): 10 to 22 s each on one H200.", "RPBE relaxation of a bulk crystal, in our DFT code (1 atoms): 6 s on 8 vCPUs (AMD EPYC).", "RPBE single point, in our DFT code, 3 runs (45 to 90 atoms): 14 to 27 s each on one H200.", "r²SCAN transmission in our DFT code, 3 runs (180 atoms): 79 to 85 s each on one H200.", "PBEsol transmission in our DFT code (180 atoms): 79 s on one H200.", "LAK transmission in our DFT code (180 atoms): 102 s on one H200."]}